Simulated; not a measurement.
{"formula": "CoRhSn4", "space_group": "C2/c", "property": "orbital make-up of the electronic states", "method": {"name": "r²SCAN, with Löwdin's projections of the states", "program": "our DFT code", "known_error": "In our tests on 61 crystals, our DFT code and VASP agreed within 0.05 eV on a centre and 1 point on a share nine times in ten, but another choice of orbitals often changes a share by 10 to 60% of itself, and typically moves a centre by 0.1 eV, or by 0.3 for an early metal's d and 0.7 for a metal's p."}, "notes": ["Our DFT code projects the states on free atoms' orbitals, made orthogonal by Löwdin's method, and our own script averages over energy, so counts and shares are approximate.", "A shell's centre is the mean energy of the middle 80% of its filled states, over all its element's atoms, and its marks are the means around their 10% and 90% points. Its count includes its share of the bonds, so a formally empty shell has one too.", "Energies are from the Fermi level, and states are counted down to −12 eV, or −17 for Sn 5s and Sn 5p. A shell may have gaps between its marks, so its centre is a mean and needn't be a level. Weight in a distant band can pull a mark far out, and the centre too.", "Densities of states are of both spins, and are converged to about 5%, except beside narrow peaks and in dips. Those at the Fermi level are averaged over about 0.1 eV, so beside a steep edge they take in its tail.", "The rest of the states lies in shells that aren't named, such as most elements' outer s, or in no orbital, as between the atoms. Most metals' empty p shells aren't projected on, so their neighbours' counts and shares take in part of that weight.", "These states are calculated without spin–orbit coupling, which would split Sn 5p.", "The remaining notes are on the crystal's structure and ground state.", "r²SCAN puts the magnetic metals Cr, Fe and Co too low in energy beside many of their compounds, so one that has been made can seem unstable, most of all where that element is among its competing phases. r²SCAN puts grey tin, the reference for Sn, about 0.1 eV per atom too far below white tin, the metal (against the real difference in Mehl et al., arXiv:2010.07168). So a metal's formation energy can be about 0.1 eV too high for each Sn atom, as our fit to measured intermetallics also finds, with a wide scatter. That changes its energy above the hull only where elemental Sn is a competing phase."], "caution": "The crystal's structure or ground state is in some doubt; see the notes after the results.", "values": {"filled_shells": {"Co 3d": {"electrons_per_atom": 8.0, "centre_eV": -1.71, "lower_mark_eV": -3.1, "upper_mark_eV": -0.8}, "Rh 4d": {"electrons_per_atom": 8.4, "centre_eV": -2.87, "lower_mark_eV": -4.9, "upper_mark_eV": -1.4}, "Sn 5s": {"electrons_per_atom": 1.5, "centre_eV": -7.16, "lower_mark_eV": -10.0, "upper_mark_eV": -2.6}, "Sn 5p": {"electrons_per_atom": 2.5, "centre_eV": -3.3, "lower_mark_eV": -8.0, "upper_mark_eV": -0.7}}, "states_at_the_fermi_level_per_eV_per_atom": 0.29, "mean_states_per_eV_per_atom_in_ranges_from_the_fermi_level": {"−1.5 to 0 eV": 0.78, "−0.3 to 0 eV": 0.36, "0 to 0.3 eV": 0.38, "0 to 1.5 eV": 0.46}, "shares_at_the_fermi_level_percent": {"Sn 5p": 48, "Co 3d": 28, "Rh 4d": 11, "Sn 5s": 8, "the rest": 5}, "states_at_the_fermi_level_per_eV_per_atom_of_its_element": {"Co 3d": 0.5, "Rh 4d": 0.19, "Sn 5s": 0.034, "Sn 5p": 0.21}}, "structure": {"cell": {"a": 8.396, "b": 14.299, "c": 5.77, "beta": 132.58}, "sites": [["Co", "4e", 0, 0.2039, 0.25], ["Rh", "4e", 0, 0.5308, 0.25], ["Sn", "8f", 0.1601, 0.3335, 0.6509], ["Sn", "8f", 0.1729, 0.0691, 0.6465]], "relaxed_in": "r²SCAN", "starting_structure": "a calculated one from the Alexandria database"}, "ground_state": {"method": "r²SCAN", "program": "our DFT code", "energy_above_hull_meV_per_atom": 137, "magnetic_order": "antiferromagnetic"}, "notes_on_the_results": {"notes": ["Within 1.5 eV of the Fermi level the density of states, per eV and atom and averaged over about 0.1 eV, is highest (1.19) at −1.05 eV. Within 1.5 eV of the Fermi level it is lowest (0.29) at the Fermi level.", "The remaining notes are on the crystal's structure and ground state.", "DFT often gives a metal weak moments that the real one lacks, so this one's may not be real."]}, "run_times": {"this_property": ["Our DFT code, r²SCAN single point with density of states (24 atoms, 108 k-points, 660-point k-mesh for the density of states, spin-polarised): 8.3 min on 16 vCPUs (Intel Xeon)."]}}